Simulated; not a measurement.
{"formula": "Ra3CoO5", "space_group": "I4/mcm", "property": "effective masses", "method": {"name": "r²SCAN+U without spin–orbit coupling or phonons, as the bare bands' conductivity masses, averaged over each edge's carriers at 300 K", "program": "The DFT code and BoltzTraP2 26.3.1", "known_error": "We have no test on magnets or on bands as narrow as its electrons', whose masses depend strongly on the functional and the U, and whose real carriers often hop as small polarons."}, "notes": ["A carrier's mass is the harmonic mean over directions.", "The distance to the next band is the least at one k-point, among the states within 0.1 eV of the edge.", "Spin–orbit coupling on its heavy atoms can change the masses markedly.", "The moments are held in their order, which a real crystal may have lost at 300 K. Another order, even of nearly the same energy, can halve or double a heavy mass.", "Values are capped at 50 mₑ. A heavier mass is only rough, and the interpolation's noise can make it far too light.", "These masses can depend strongly on the U, and with the same U two codes differed by a quarter in one of our tests. Real carriers in such a crystal may hop as small polarons, which are left out.", "The remaining notes are on the crystal's structure and ground state.", "Nearly all the compounds of Ra from which the hull is built are copies of like elements' compounds, so a missing competing phase is likelier than usual.", "In our tests on oxides, the gap in r²SCAN with a U missed measured ones by 0.5 eV on average, and was about as often too wide as too narrow.", "With spin–orbit coupling a gap in r²SCAN+U is usually too narrow, so it needn't be nearer the real one than the gap without.", "r²SCAN+U can choose the wrong magnetic order, or give one to a crystal that really has none."], "caution": "Some of these results are doubtful; see the notes after them.", "values": {"electron_mass_mₑ": 4.0, "electron_masses_by_direction_mₑ": {"in the ab plane": 2.7, "along c": "over 50"}, "electron_density_of_states_mass_mₑ": 3.8, "effective_density_of_conduction_states_at_300_K_per_cm3": 1.9e+20, "distance_to_the_next_conduction_band_of_its_spin_eV": 0.04, "hole_mass_mₑ": 1.3, "hole_masses_by_direction_mₑ": {"in the ab plane": 0.86, "along c": "over 50"}, "hole_density_of_states_mass_mₑ": 6.7, "effective_density_of_valence_states_at_300_K_per_cm3": 4.3e+20, "distance_to_the_next_valence_band_of_its_spin_eV": 0.0}, "structure": {"cell": {"a": 7.521, "c": 11.842}, "sites": [["Ra", "4a", 0, 0, 0.25], ["Ra", "8h", 0.1776, 0.6776, 0], ["Co", "4b", 0, 0.5, 0.25], ["O", "4c", 0, 0, 0], ["O", "16l", 0.1348, 0.6348, 0.3415]], "relaxed_in": "r²SCAN+U (U = 2.3 eV on Co)", "starting_structure": "a guess, made by putting other elements into another crystal's structure, with its cell estimated from like compounds, by learned potentials and a fit to DFT's volumes"}, "ground_state": {"method": "r²SCAN+U", "program": "dft", "energy_above_hull_meV_per_atom": 0, "magnetic_order": "antiferromagnetic"}, "notes_on_the_results": {"notes": ["Electrons: 2.71 mₑ in the ab plane and 340 along c, with a harmonic mean of 4.04. Their density-of-states mass, with all bands and valleys, is 3.83 mₑ. At the edge's own wavevector, the next band of its spin lies 0.10 eV higher. Among the states within 0.1 eV of the edge, that vertical distance falls to about 0.04 eV.", "Holes: 0.86 mₑ in the ab plane and 150 along c, with a harmonic mean of 1.29. Their density-of-states mass, with all bands and valleys, is 6.69 mₑ. Two bands of one spin meet at the edge, to within 5 meV.", "The gap of these bands, 0.89 eV, is well under HSE06's, 1.98, but HSE06 can overstate the gaps of such compounds, so either may be the nearer.", "The magnetic cell is twice as large as the crystal's primitive cell. That folds the bands, so the next band can be the same one, brought from another wavevector.", "The remaining notes are on the crystal's structure and ground state.", "The ground state's band edges weren't searched for again with spin–orbit coupling, so its gap with that may be too wide."]}, "run_times": {"this_property": ["r²SCAN+U single point with band energies, 7 runs (36 atoms, 64 k-points, spin-polarised): from 66 s (bands at 18 k-points) to 18 min (bands at 320 k-points) on 16 vCPUs, summing to 60 min.", "BoltzTraP2, band interpolation and Boltzmann transport (36 atoms, 22 bands, 567 irreducible k-points): 11 s on 4 vCPUs (AMD EPYC).", "Together these used 16 vCPU-hours."]}}